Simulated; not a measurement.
{"formula": "Zn2(SeO4)(TeO3)", "space_group": "P2_1", "property": "second-order optical susceptibility", "method": {"name": "r²SCAN perturbation theory to third order, for the electrons at low frequency with the ions held", "program": "The DFT code, with our own scripts for the figures over directions", "known_error": "In our tests on 17 crystals with gaps over 1.5 eV in r²SCAN, a main entry was typically 15% from the one measured with infrared light and at worst 3 times it, in NaNO₂, and small entries were far rougher."}, "notes": ["The response has local fields but no excitons, and keeps r²SCAN's own gap, which is about 4.1 eV on its k-mesh, though a mesh can miss the band edges.", "d is half of χ⁽²⁾, in Voigt's notation with x along a, y along b and z normal to both. Symmetry, and Kleinman's at low frequency, gives the entries that aren't listed, and all change sign in the inverted crystal.", "A powder's d is Kurtz and Perry's root mean square over orientations, which ignores phase matching. The largest d is a size, without its sign.", "r²SCAN can make the gap of an oxide of Zn far too narrow and the electrons' response too large, as in our tests it made ZnO's d₃₃ three times what Zu et al. (arXiv:2304.14532) measured.", "The values leave out spin–orbit coupling.", "The remaining notes are on the crystal's structure and ground state.", "The gap in r²SCAN is typically 20 to 30% too narrow, by our tests."], "structure": {"cell": {"a": 5.189, "b": 8.184, "c": 7.206, "beta": 101.9}, "sites": [["Zn", "2a", 0.0084, 0, 0.2441], ["Zn", "2a", 0.4587, 0.1928, 0.0202], ["Te", "2a", 0.0083, 0.9157, 0.8284], ["Se", "2a", 0.4568, 0.2977, 0.5766], ["O", "2a", 0.1806, 0.7109, 0.8498], ["O", "2a", 0.2142, 0.3762, 1.0005], ["O", "2a", 0.2378, 0.8493, 0.4312], ["O", "2a", 0.2478, 1.0015, 0.0438], ["O", "2a", 0.2902, 0.4601, 0.616], ["O", "2a", 0.31, 0.2241, 0.3665], ["O", "2a", 0.4605, 0.1536, 0.7381]], "relaxed_in": "r²SCAN", "starting_structure": "a calculated one from the Open Quantum Materials Database"}, "values": {"powder_d_pm_per_V": 1.01, "largest_d_with_pump_and_harmonic_polarised_alike_pm_per_V": 1.79, "light_polarised_for_that_d": "at θ = 41° from z and φ = 78° from x", "d_pm_per_V": {"d23": -1.34, "d22": -0.8, "d14": -0.31, "d16": 0.27}, "refractive_indices_for_light_polarised": {"along b": 1.841, "at θ = 47° from z and φ = 180° from x": 1.851, "at θ = 43° from z and φ = 0° from x": 1.915}, "miller_ratio_pm_per_V": 0.065}, "ground_state": {"method": "r²SCAN", "program": "dft", "energy_above_hull_meV_per_atom": 38, "magnetic_order": "none"}, "notes_on_the_results": {"notes": ["Miller's ratio is the powder's d over the cube of the mean linear susceptibility. The run bounds its own numerical error at 0.01 pm/V in an entry of d."]}, "run_times": {"this_property": ["r²SCAN DFPT Raman tensors and χ⁽²⁾ with their ground state (22 atoms, 18 k-points, 36-point k-mesh for the density and further k-points of its own for the field's response): 2.7 min on 16 vCPUs (Intel Xeon)."]}}